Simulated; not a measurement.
{"material": "amorphous SiO₂/largely crystalline HfO₂ with an oxide layer of 50% Al and 50% P", "family": "dipole layers between amorphous silica and largely crystalline hafnia", "design": {"dopant": "P", "codopant": "Al", "share": 50}, "added_cations_1e14_per_cm2": {"Al": 3.63, "P": 3.63}, "method": "Learned potentials made this structure. NEP89 quenched the two films, and PET-MAD relaxed them, and then, with every mass set to 25 u, melted the middle of the stack at 5000 K, held it at 3200 K for 4.5 ps, cooled it to 1400 K in 9 ps and then to 100 K, and relaxed it. r²SCAN at 500 eV (PAW, Γ point, dipole correction) then relaxed it for up to 12 steps, towards 0.12 eV/Å. Atoms tagged 0 stayed where the potentials put them, and those tagged 2 moved as one body. The undoped stacks' and crystalline oxides' values were calculated beforehand in the DFT code, with the same PAW files. A threshold shift is the vacuum step of a blank, which is the same stack with a layer of HfO₂, less this stack's. In trials with P alone, no chain of bonds joined the silica to the hafnia in 3 of 16 cells. The shift of such a cell is that of two separate faces with the oxide between them, and not of a bonded gate stack.", "check_against_measurements": "This method missed its check: for six elements, differences between mean shifts were 0.32 V off, where 0.25 was allowed and predicting no change gives 0.44. That supports a large change's direction, and not its size. The other quantities are unchecked. Measured with Al alone, in other stacks: +40 mV for each 10¹⁴/cm² (Suarez-Segovia et al., IEEE Electron Device Letters), and +0.12 V for 0.56 nm of its oxide (Zheng et al., IEEE Transactions on Electron Devices, 2022). No measured shift was compared for P.", "limits": "There is no silicon channel, gate metal or fixed charge, and the layer was put at the interface by hand. The potentials have no explicit long-range electrostatics. PET-MAD's energies favour large dipoles more than r²SCAN's do, so it probably exaggerates differences between layers. The slab's free faces can set its gap. The melt's height is fixed by an assumed volume for each oxide, which the added thickness mostly repeats.", "note": "This is one small glass. Its step scatters from glass to glass by 0.6 to 1.2 V, depending on the layer, so only the mean of many is a prediction. A state's shares are as the DFT code divides it among the atoms, and another division would give other shares.", "zero_of_the_shifts": "The blank only adds HfO₂ to HfO₂, which should shift nothing, yet its vacuum step lies 0.26 ± 0.05 V from that of the stack with no layer, for an unknown cause. So the zero of these shifts is unsure by about that much, and those from the blank were mostly more negative than the measured ones. This layer's mean shift is negative from the blank and positive from the stack with no layer, so the calculation doesn't show which way it moves a threshold.", "threshold_shift_of_all_cells_V": {"mean": -0.025, "standard_error": 0.11, "cells": 124, "mean_from_the_stack_with_no_layer": 0.246}, "r2SCAN": {"vacuum_step_hafnia_less_silica_eV": -0.886, "slab_gap_eV": 4.51, "highest_filled_state_shares": {"O": 0.95, "Si": 0.0, "Hf": 0.05, "Al": 0.0, "P": 0.0}, "lowest_empty_state_shares": {"O": 0.4, "Si": 0.0, "Hf": 0.59, "Al": 0.0, "P": 0.0}, "threshold_shift_V": 0.119, "largest_force_left_eV_per_angstrom": 0.034, "dopants": {"Al": {"effective_coordination_number": 4.09, "oxygen_bond_angstrom": 1.786, "share_of_its_oxygens_on_Si": 0.29, "share_of_its_oxygens_on_Hf": 0.36}, "P": {"effective_coordination_number": 3.93, "oxygen_bond_angstrom": 1.533, "share_of_its_oxygens_on_Si": 0.38, "share_of_its_oxygens_on_Hf": 0.31}}, "Si_O_Si_bridges": 43, "oxygens_on_one_Si": 10, "O_O_bonds": 0}, "structure_from_the_learned_potentials": {"cell_angstrom": [10.5, 10.5, 30.0], "elements": "O Si Si O O Si Si O O Si O O O O O O Si Si O O O O O Si O O O O O Si O O Si Si Si O O O O O Si O Si O O Si O Si O O O O O O Si Si Si O Si O Si O O O O O Si Si Si O O O O O Hf O O O O O Hf O Hf O Hf O O O O Hf O O O O O Hf O Hf Hf O Hf O O Hf Hf O O O O Hf O O Hf O O Hf Hf O Hf Hf O Hf Hf O O O Hf O O O O Hf O Hf O O Hf Hf O O O O O O Al O O O O O Al O O P O P O Al O O P Al O O O P O O", "tags": "100010010110110111110011000011111010011100101100100110011100101100100111222212212121221211222221122221211212112212211212111111212112211222111111111111111111111111111111", "positions_angstrom": [[2.321, 4.475, 10.409], [0.858, 0.258, 6.805], [0.683, 7.931, 6.457], [0.767, 7.976, 8.087], [9.362, 1.711, 13.146], [5.648, 7.048, 6.711], [1.409, 3.101, 6.87], [1.36, 7.649, 14.874], [6.904, 7.275, 5.659], [2.231, 1.914, 15.495], [4.707, 9.572, 14.508], [8.52, 2.298, 8.332], [4.731, 5.348, 12.657], [5.93, 10.296, 12.2], [2.857, 6.079, 8.177], [2.9, 1.616, 10.417], [0.159, 7.411, 13.868], [6.888, 10.469, 10.94], [8.376, 7.806, 11.463], [2.063, 9.414, 10.347], [10.346, 3.455, 6.612], [1.143, 9.414, 5.923], [1.094, 2.068, 14.383], [9.395, 9.032, 11.528], [4.306, 6.373, 6.056], [8.108, 4.556, 7.111], [7.948, 8.412, 7.744], [8.141, 2.042, 5.859], [8.407, 10.32, 11.526], [7.651, 2.596, 9.703], [3.405, 5.539, 14.675], [10.375, 8.628, 12.79], [5.179, 6.528, 11.611], [8.178, 8.204, 6.123], [4.708, 9.49, 12.871], [1.36, 10.481, 8.328], [1.685, 6.778, 5.929], [1.023, 0.82, 11.971], [6.491, 9.372, 9.778], [3.378, 10.267, 12.363], [8.206, 0.493, 6.413], [6.148, 6.028, 7.86], [10.129, 4.752, 12.48], [6.993, 0.261, 7.508], [0.41, 5.933, 13.226], [2.37, 0.264, 11.217], [1.627, 2.932, 8.457], [8.802, 3.104, 6.936], [10.084, 9.134, 10.076], [5.395, 8.51, 7.441], [6.852, 3.969, 9.362], [9.444, 5.43, 11.209], [4.312, 6.323, 10.274], [9.749, 0.4, 6.927], [2.838, 5.842, 6.583], [2.709, 3.033, 9.65], [8.2, 6.369, 10.814], [6.693, 6.065, 11.3], [6.639, 9.308, 8.176], [1.596, 1.596, 6.237], [0.459, 1.994, 12.919], [2.412, 4.269, 6.297], [4.831, 7.98, 12.234], [6.711, 1.368, 10.133], [9.667, 7.594, 5.934], [8.064, 9.692, 5.418], [3.441, 5.257, 9.458], [0.899, 9.18, 9.178], [7.376, 5.182, 8.428], [8.304, 6.217, 9.218], [0.59, 3.469, 12.241], [4.061, 3.769, 9.01], [4.574, 6.573, 22.771], [4.244, 8.323, 24.582], [3.096, 10.073, 24.156], [7.053, 4.823, 24.535], [8.191, 3.356, 19.067], [9.498, 8.326, 24.579], [7.096, 10.077, 22.576], [9.493, 7.985, 17.023], [0.432, 1.323, 23.049], [0.121, 6.4, 19.2], [5.689, 4.822, 23.057], [8.694, 8.87, 19.924], [3.099, 3.073, 24.153], [1.801, 4.829, 24.532], [2.818, 1.526, 19.728], [7.102, 6.567, 22.574], [5.692, 1.46, 16.298], [7.24, 9.99, 20.505], [4.572, 3.073, 22.763], [4.57, 10.076, 22.771], [9.823, 6.577, 22.766], [1.8, 1.323, 24.522], [9.497, 4.829, 24.582], [1.791, 10.235, 20.374], [0.829, 8.379, 20.933], [8.352, 6.574, 24.159], [5.687, 1.326, 23.06], [9.495, 1.319, 24.577], [8.35, 3.074, 24.164], [5.439, 2.688, 18.901], [1.846, 3.077, 22.569], [1.645, 3.065, 20.361], [6.725, 2.949, 20.349], [7.102, 3.074, 22.578], [3.771, 6.736, 19.888], [9.822, 3.077, 22.774], [0.588, 1.388, 20.942], [5.832, 7.98, 16.159], [9.816, 10.074, 22.761], [7.056, 8.323, 24.528], [9.337, 4.957, 18.63], [1.846, 10.07, 22.568], [1.851, 6.573, 22.569], [9.52, 1.559, 19.025], [6.088, 6.579, 20.014], [4.241, 1.328, 24.581], [3.78, 8.29, 18.448], [3.099, 6.572, 24.157], [0.992, 4.867, 21.002], [4.674, 0.9, 19.081], [1.814, 6.624, 20.394], [5.684, 7.48, 18.201], [8.262, 1.281, 20.529], [1.822, 8.185, 18.721], [0.437, 4.828, 23.054], [4.164, 4.036, 16.935], [1.803, 8.325, 24.526], [6.899, 2.362, 13.065], [0.336, 10.377, 18.915], [8.35, 10.073, 24.158], [7.053, 1.328, 24.536], [10.225, 8.401, 18.836], [6.022, 8.347, 20.928], [4.243, 4.819, 24.576], [0.436, 8.327, 23.051], [5.685, 8.325, 23.057], [0.164, 3.246, 18.986], [5.693, 1.16, 20.934], [5.867, 4.744, 20.888], [6.544, 0.038, 18.706], [2.457, 0.446, 16.05], [9.487, 5.493, 16.671], [2.554, 6.702, 15.691], [9.248, 7.165, 14.711], [1.906, 3.029, 16.701], [4.395, 10.03, 17.446], [8.799, 4.099, 13.253], [6.963, 9.516, 16.106], [4.233, 0.262, 15.788], [2.065, 5.523, 16.943], [8.632, 1.145, 17.362], [8.903, 6.842, 16.19], [7.415, 6.715, 16.31], [4.852, 5.484, 14.199], [7.86, 6.032, 19.317], [5.015, 3.01, 15.746], [8.522, 2.846, 11.096], [3.75, 7.684, 16.474], [2.717, 4.208, 17.376], [7.072, 0.47, 17.025], [5.632, 4.294, 14.745], [2.643, 4.175, 18.9], [5.59, 6.776, 14.503], [8.251, 2.722, 12.674], [3.728, 2.174, 14.886], [3.69, 9.69, 19.962]]}, "structure_after_r2SCAN": {"cell_angstrom": [10.5, 10.5, 30.0], "elements": "O Si Si O O Si Si O O Si O O O O O O Si Si O O O O O Si O O O O O Si O O Si Si Si O O O O O Si O Si O O Si O Si O O O O O O Si Si Si O Si O Si O O O O O Si Si Si O O O O O Hf O O O O O Hf O Hf O Hf O O O O Hf O O O O O Hf O Hf Hf O Hf O O Hf Hf O O O O Hf O O Hf O O Hf Hf O Hf Hf O Hf Hf O O O Hf O O O O Hf O Hf O O Hf Hf O O O O O O Al O O O O O Al O O P O P O Al O O P Al O O O P O O", "tags": "100010010110110111110011000011111010011100101100100110011100101100100111222212212121221211222221122221211212112212211212111111212112211222111111111111111111111111111111", "positions_angstrom": [[2.359, 4.47, 10.401], [0.858, 0.258, 6.805], [0.683, 7.931, 6.457], [0.767, 7.976, 8.087], [9.378, 1.727, 13.12], [5.648, 7.048, 6.711], [1.409, 3.101, 6.87], [1.34, 7.634, 14.87], [6.904, 7.275, 5.659], [2.206, 1.841, 15.476], [4.709, 9.547, 14.482], [8.52, 2.298, 8.332], [4.715, 5.339, 12.604], [5.948, 10.293, 12.203], [2.857, 6.079, 8.177], [2.92, 1.612, 10.387], [0.139, 7.425, 13.862], [6.895, 10.473, 10.939], [8.414, 7.784, 11.47], [2.065, 9.413, 10.342], [10.346, 3.455, 6.612], [1.143, 9.414, 5.923], [1.089, 2.109, 14.368], [9.402, 9.034, 11.532], [4.306, 6.373, 6.056], [8.108, 4.556, 7.111], [7.948, 8.412, 7.744], [8.141, 2.042, 5.859], [8.412, 10.315, 11.518], [7.654, 2.599, 9.699], [3.365, 5.516, 14.601], [10.377, 8.658, 12.8], [5.2, 6.524, 11.587], [8.178, 8.204, 6.123], [4.719, 9.48, 12.851], [1.36, 10.481, 8.328], [1.685, 6.778, 5.929], [1.049, 0.839, 11.961], [6.502, 9.375, 9.778], [3.4, 10.27, 12.335], [8.206, 0.493, 6.413], [6.148, 6.028, 7.86], [10.142, 4.762, 12.442], [6.993, 0.261, 7.508], [0.389, 5.964, 13.182], [2.385, 0.269, 11.2], [1.627, 2.932, 8.457], [8.802, 3.104, 6.936], [10.087, 9.138, 10.077], [5.395, 8.51, 7.441], [6.852, 3.969, 9.362], [9.469, 5.405, 11.146], [4.359, 6.319, 10.232], [9.749, 0.4, 6.927], [2.838, 5.842, 6.583], [2.731, 3.034, 9.631], [8.22, 6.361, 10.802], [6.719, 6.059, 11.308], [6.639, 9.308, 8.176], [1.596, 1.596, 6.237], [0.474, 2.012, 12.901], [2.412, 4.269, 6.297], [4.843, 7.978, 12.198], [6.713, 1.377, 10.141], [9.667, 7.594, 5.934], [8.064, 9.692, 5.418], [3.467, 5.252, 9.443], [0.899, 9.18, 9.178], [7.376, 5.182, 8.428], [8.298, 6.23, 9.203], [0.609, 3.483, 12.218], [4.074, 3.768, 8.97], [4.524, 6.647, 22.756], [4.194, 8.396, 24.567], [3.045, 10.147, 24.141], [7.003, 4.897, 24.521], [8.168, 3.384, 19.084], [9.447, 8.4, 24.564], [7.046, 10.15, 22.561], [9.44, 8.001, 17.004], [0.382, 1.397, 23.035], [-0.031, 6.463, 19.277], [5.638, 4.896, 23.042], [8.681, 8.926, 19.896], [3.048, 3.147, 24.139], [1.751, 4.902, 24.517], [2.828, 1.594, 19.842], [7.051, 6.641, 22.559], [5.71, 1.433, 16.26], [7.215, 10.017, 20.49], [4.522, 3.147, 22.748], [4.52, 10.15, 22.756], [9.773, 6.651, 22.751], [1.749, 1.397, 24.507], [9.446, 4.902, 24.568], [1.75, 10.351, 20.415], [0.821, 8.467, 20.881], [8.302, 6.647, 24.144], [5.636, 1.399, 23.046], [9.444, 1.393, 24.563], [8.3, 3.148, 24.149], [5.407, 2.698, 18.865], [1.796, 3.151, 22.555], [1.61, 3.146, 20.334], [6.668, 2.995, 20.326], [7.052, 3.148, 22.563], [3.728, 6.783, 19.883], [9.772, 3.151, 22.759], [0.514, 1.491, 20.916], [5.806, 7.955, 16.142], [9.766, 10.147, 22.746], [7.005, 8.397, 24.513], [9.266, 5.015, 18.63], [1.796, 10.144, 22.554], [1.8, 6.647, 22.554], [9.494, 1.612, 19.034], [5.994, 6.623, 20.003], [4.191, 1.402, 24.567], [3.701, 8.298, 18.388], [3.048, 6.646, 24.142], [0.968, 4.934, 20.984], [4.63, 0.918, 19.084], [1.758, 6.692, 20.367], [5.621, 7.514, 18.176], [8.208, 1.313, 20.504], [1.759, 8.019, 18.596], [0.387, 4.901, 23.04], [4.145, 4.014, 16.859], [1.753, 8.399, 24.511], [6.916, 2.376, 13.014], [0.368, 10.42, 18.906], [8.3, 10.146, 24.143], [7.002, 1.401, 24.522], [10.212, 8.464, 18.795], [5.965, 8.407, 20.906], [4.193, 4.893, 24.562], [0.386, 8.401, 23.036], [5.634, 8.398, 23.043], [0.137, 3.308, 18.951], [5.644, 1.201, 20.914], [5.8, 4.783, 20.874], [6.472, 0.019, 18.7], [2.393, 0.342, 15.939], [9.471, 5.513, 16.659], [2.524, 6.652, 15.657], [9.225, 7.168, 14.689], [1.928, 2.911, 16.729], [4.328, 10.053, 17.41], [8.81, 4.113, 13.211], [6.948, 9.477, 16.111], [4.203, 0.248, 15.745], [2.004, 5.423, 16.836], [8.597, 1.112, 17.405], [8.873, 6.849, 16.17], [7.384, 6.693, 16.271], [4.818, 5.459, 14.15], [7.739, 6.047, 19.255], [5.023, 2.967, 15.708], [8.555, 2.843, 11.065], [3.718, 7.638, 16.429], [2.702, 4.154, 17.323], [7.046, 0.434, 17.027], [5.583, 4.249, 14.672], [2.646, 4.172, 18.845], [5.556, 6.742, 14.473], [8.271, 2.732, 12.64], [3.724, 2.083, 14.902], [3.57, 9.704, 19.889]]}, "run_times": ["melt and quench of 2 cells with the learned potential PET-MAD, 64 runs (168 atoms): 2,604 to 7,128 s each on 4 vCPUs (AMD EPYC, Intel Xeon).", "r²SCAN relaxation, 127 runs (168 atoms): 114 to 1,436 s each on 16 vCPUs (AMD EPYC, Intel Xeon).", "HSE06 single point, 4 runs (168 atoms): 409 to 771 s each on 16 vCPUs (AMD EPYC, Intel Xeon)."]}